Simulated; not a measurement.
{"material": "amorphous SiO₂/largely crystalline HfO₂ with an oxide layer of 50% Gd and 50% Yb", "family": "dipole layers between amorphous silica and largely crystalline hafnia", "design": {"dopant": "Gd", "codopant": "Yb", "share": 50}, "added_cations_1e14_per_cm2": {"Gd": 3.63, "Yb": 3.63}, "method": "Learned potentials made this structure. NEP89 quenched the two films, and PET-MAD relaxed them, and then, with every mass set to 25 u, melted the middle of the stack at 5000 K, held it at 3200 K for 4.5 ps, cooled it to 1400 K in 9 ps and then to 100 K, and relaxed it. r²SCAN in VASP at 420 eV (PAW, Γ point, dipole correction) then relaxed it for up to 12 steps, towards 0.12 eV/Å. Atoms tagged 0 stayed where the potentials put them, and those tagged 2 moved as one body. A threshold shift is the vacuum step of a blank, which is the same stack with a layer of HfO₂, less this stack's. The learned potential is poor for open 4f shells, so it melted Y in place of Gd, and only the DFT relaxation tells the two apart. There Gd is trivalent, with its 4f electrons held in the core, so their levels are left out of the gap. The learned potential is poor for open 4f shells, so it melted Lu in place of Yb, and only the DFT relaxation tells the two apart. There Yb is trivalent, with its 4f electrons held in the core, so their levels are left out of the gap. Our DFT code has no PAW file of Eu, Gd or Yb with 4f in the core, so VASP calculated these cells. The undoped ones are our DFT code's.", "check_against_measurements": "This method missed its check: for six elements, differences between mean shifts were 0.32 V off, where 0.25 was allowed and predicting no change gives 0.44. That supports a large change's direction, and not its size. The other quantities are unchecked. Measured with Gd alone, in other stacks: about −0.35 V from a cap of unknown dose, though +0.11 V without the gate's silicon overlayer (Caraveo-Frescas et al., Applied Physics Letters, 2012). No measured shift was compared for Yb.", "limits": "There is no silicon channel, gate metal or fixed charge, and the layer was put at the interface by hand. The potentials have no explicit long-range electrostatics. PET-MAD's energies favour large dipoles more than r²SCAN's do, so it probably exaggerates differences between layers. The slab's free faces can set its gap. The melt's height is fixed by an assumed volume for each oxide, which the added thickness mostly repeats.", "note": "This is one small glass. Its step scatters from glass to glass by 0.6 to 1.2 V, depending on the layer, so only the mean of many is a prediction. A state's shares are of its weight inside VASP's PAW spheres, and another division would give other shares.", "zero_of_the_shifts": "The blank only adds HfO₂ to HfO₂, which should shift nothing, yet its vacuum step lies 0.26 ± 0.05 V from that of the stack with no layer, for an unknown cause. So the zero of these shifts is unsure by about that much, and those from the blank were mostly more negative than the measured ones.", "threshold_shift_of_all_cells_V": {"mean": -0.424, "standard_error": 0.083, "cells": 128, "mean_from_the_stack_with_no_layer": -0.159}, "r2SCAN": {"vacuum_step_hafnia_less_silica_eV": -1.258, "slab_gap_eV": 4.124, "highest_filled_state_shares": {"O": 0.87, "Si": 0.0, "Hf": 0.03, "Yb": 0.08, "Gd": 0.03}, "lowest_empty_state_shares": {"O": 0.15, "Si": 0.0, "Hf": 0.85, "Yb": 0.0, "Gd": 0.0}, "threshold_shift_V": -0.242, "largest_force_left_eV_per_angstrom": 0.593, "dopants": {"Gd": {"effective_coordination_number": 4.85, "oxygen_bond_angstrom": 2.289, "share_of_its_oxygens_on_Si": 0.41, "share_of_its_oxygens_on_Hf": 0.47}, "Yb": {"effective_coordination_number": 4.56, "oxygen_bond_angstrom": 2.171, "share_of_its_oxygens_on_Si": 0.47, "share_of_its_oxygens_on_Hf": 0.29}}, "Si_O_Si_bridges": 43, "oxygens_on_one_Si": 10, "O_O_bonds": 0}, "structure_from_the_learned_potentials": {"cell_angstrom": [10.5, 10.5, 29.0], "elements": "O Si O O O O Si O O O Si O O O Si O O Si O Si O Si O O O Si O Si Si O Si Si O O O O Si O O O O O Si O O O O O Si Si Si Si O O O O O O O O Si O O Si Si Si O O Si O Si O O Hf O Hf Hf Hf Hf O Hf O Hf Hf O O Hf O Hf O Hf O Hf O O Hf O O O Hf O Hf O O O O O O O O O O Hf O O O O O O O O O O O Hf Hf Hf O Hf O O Hf O O O O Hf O Hf O Hf O O O O O O Yb O Gd Yb O O O Yb O O O Yb O O Gd Gd Gd", "tags": "01010000100110100100010101110100001000111101111011010101101111101001001111221122122112121211222211111221222112212122211112221221111212111222212111111111111111111111", "positions_angstrom": [[2.121, 7.28, 5.268], [6.569, 9.718, 9.538], [10.264, 1.556, 8.004], [5.327, 10.375, 15.227], [2.691, 8.242, 7.758], [8.355, 8.876, 6.823], [4.831, 10.38, 6.152], [0.05, 10.174, 6.043], [5.525, 1.614, 11.312], [6.27, 8.581, 8.391], [0.687, 0.964, 6.78], [8.686, 9.629, 13.139], [1.147, 2.07, 10.029], [10.127, 7.461, 5.64], [8.991, 9.399, 11.58], [0.096, 8.623, 8.055], [5.405, 4.219, 6.418], [5.808, 4.958, 10.025], [1.073, 3.748, 7.608], [0.381, 2.865, 8.763], [3.674, 9.359, 5.574], [9.162, 3.506, 11.012], [3.021, 3.514, 5.745], [7.939, 9.494, 10.374], [0.8, 4.905, 5.285], [6.504, 9.619, 16.091], [6.893, 8.182, 15.494], [3.95, 10.39, 14.308], [0.868, 6.426, 5.852], [6.319, 3.491, 9.544], [1.425, 3.586, 6.033], [3.498, 0.993, 8.375], [4.831, 1.484, 5.678], [4.603, 10.494, 7.745], [6.744, 0.834, 9.161], [6.742, 6.724, 6.661], [9.913, 8.779, 6.593], [4.023, 2.496, 7.977], [3.452, 0.708, 9.989], [3.317, 3.009, 12.518], [1.446, 1.189, 12.753], [9.103, 7.64, 11.541], [6.857, 8.356, 6.905], [4.731, 4.81, 11.181], [2.242, 5.288, 11.961], [9.75, 3.75, 9.512], [6.985, 6.002, 10.503], [1.055, 6.288, 7.471], [3.628, 4.63, 12.38], [8.0, 6.334, 11.705], [1.317, 7.613, 8.361], [0.526, 1.408, 11.412], [0.813, 2.128, 5.63], [10.222, 10.478, 11.203], [2.126, 0.716, 7.522], [4.086, 10.413, 12.665], [4.394, 5.732, 16.398], [6.137, 9.443, 5.909], [7.952, 2.457, 11.06], [1.261, 7.283, 9.924], [4.536, 0.331, 11.182], [10.193, 2.714, 11.968], [4.21, 5.176, 13.765], [5.452, 5.758, 7.032], [6.621, 2.073, 10.22], [3.242, 7.932, 6.24], [4.287, 6.706, 6.425], [5.355, 9.562, 10.593], [4.372, 2.923, 6.434], [5.309, 5.519, 8.638], [2.364, 2.279, 13.593], [7.302, 6.473, 13.121], [9.563, 1.791, 17.962], [7.986, 5.825, 18.282], [2.704, 3.465, 21.71], [4.454, 4.879, 22.196], [4.303, 6.009, 18.346], [9.755, 3.209, 19.573], [4.454, 10.126, 22.21], [6.208, 5.991, 21.916], [6.182, 8.365, 19.596], [9.702, 3.461, 21.714], [0.954, 4.876, 22.196], [2.648, 8.553, 19.628], [4.493, 2.051, 19.885], [2.703, 0.739, 21.914], [9.7, 8.365, 19.638], [4.452, 8.752, 23.681], [0.837, 0.55, 18.216], [7.95, 3.504, 23.669], [4.461, 0.686, 18.395], [3.205, 2.113, 17.71], [9.704, 2.21, 23.298], [2.703, 8.713, 21.726], [4.45, 3.507, 23.667], [0.955, 10.125, 22.21], [2.667, 4.61, 18.046], [9.753, 4.484, 18.021], [1.07, 2.103, 19.534], [0.893, 5.87, 18.28], [3.323, 1.399, 14.61], [7.956, 4.877, 22.2], [0.953, 6.311, 23.727], [7.789, 9.837, 20.004], [4.454, 1.068, 23.726], [6.201, 3.467, 21.712], [6.201, 8.714, 21.726], [0.959, 4.574, 20.039], [0.981, 6.031, 16.277], [0.954, 1.067, 23.728], [0.956, 3.505, 23.667], [7.989, 2.049, 19.872], [2.704, 7.458, 23.305], [4.509, 4.615, 19.942], [7.959, 6.311, 23.73], [9.704, 0.734, 21.918], [6.206, 0.739, 21.916], [0.955, 7.325, 19.825], [9.665, 7.042, 18.054], [5.717, 3.596, 15.324], [0.967, 9.865, 20.059], [9.705, 5.989, 21.912], [9.702, 8.71, 21.725], [4.454, 6.312, 23.726], [6.279, 3.17, 19.626], [7.952, 10.124, 22.212], [6.204, 2.215, 23.297], [8.055, 5.367, 16.013], [2.778, 3.248, 19.534], [6.562, 4.279, 18.003], [2.703, 9.935, 18.087], [2.705, 2.215, 23.296], [4.52, 9.903, 20.01], [2.702, 5.991, 21.911], [6.182, 6.877, 18.141], [2.637, 7.257, 17.992], [8.014, 0.566, 18.41], [7.954, 1.066, 23.732], [9.705, 7.457, 23.305], [0.954, 8.752, 23.681], [6.206, 7.46, 23.307], [4.383, 7.41, 19.876], [7.949, 8.751, 23.683], [9.175, 2.719, 15.119], [3.067, 9.145, 14.737], [7.777, 0.184, 16.226], [10.219, 6.216, 13.693], [8.796, 7.691, 14.388], [6.033, 9.609, 17.742], [5.966, 5.83, 14.93], [7.44, 3.172, 16.279], [0.954, 0.388, 16.277], [10.219, 8.843, 15.273], [6.268, 1.695, 17.992], [10.31, 4.647, 15.131], [9.078, 5.05, 11.562], [1.675, 3.355, 14.597], [7.931, 7.312, 19.847], [0.593, 6.338, 11.673], [9.694, 9.78, 18.204], [8.022, 4.615, 20.042], [1.619, 8.418, 16.078], [3.604, 3.736, 15.926], [9.724, 0.53, 15.031]]}, "structure_after_r2SCAN": {"cell_angstrom": [10.5, 10.5, 29.0], "elements": "O Si O O O O Si O O O Si O O O Si O O Si O Si O Si O O O Si O Si Si O Si Si O O O O Si O O O O O Si O O O O O Si Si Si Si O O O O O O O O Si O O Si Si Si O O Si O Si O O Hf O Hf Hf Hf Hf O Hf O Hf Hf O O Hf O Hf O Hf O Hf O O Hf O O O Hf O Hf O O O O O O O O O O Hf O O O O O O O O O O O Hf Hf Hf O Hf O O Hf O O O O Hf O Hf O Hf O O O O O O Yb O Gd Yb O O O Yb O O O Yb O O Gd Gd Gd", "tags": "01010000100110100100010101110100001000111101111011010101101111101001001111221122122112121211222211111221222112212122211112221221111212111222212111111111111111111111", "positions_angstrom": [[2.121, 7.28, 5.268], [6.703, 9.719, 9.492], [10.264, 1.556, 8.004], [5.595, 10.597, 15.074], [2.691, 8.242, 7.758], [8.355, 8.876, 6.823], [4.831, 10.38, 6.152], [0.05, 10.174, 6.043], [5.511, 1.736, 11.025], [6.27, 8.581, 8.391], [0.687, 0.964, 6.78], [8.939, 9.577, 12.925], [1.262, 2.135, 9.963], [10.127, 7.461, 5.64], [9.232, 9.309, 11.376], [0.096, 8.623, 8.055], [5.405, 4.219, 6.418], [6.058, 4.922, 9.896], [1.073, 3.748, 7.608], [0.381, 2.865, 8.763], [3.674, 9.359, 5.574], [9.225, 3.445, 11.05], [3.021, 3.514, 5.745], [8.082, 9.408, 10.258], [0.8, 4.905, 5.285], [6.782, 9.774, 15.855], [7.11, 8.355, 15.214], [4.192, 10.516, 14.197], [0.868, 6.426, 5.852], [6.563, 3.495, 9.283], [1.425, 3.586, 6.033], [3.498, 0.993, 8.375], [4.831, 1.484, 5.678], [4.603, 10.494, 7.745], [6.948, 0.82, 9.088], [6.742, 6.724, 6.661], [9.913, 8.779, 6.593], [4.023, 2.496, 7.977], [3.432, 0.65, 9.967], [3.57, 3.041, 12.518], [1.653, 1.168, 12.588], [9.405, 7.581, 11.272], [6.857, 8.356, 6.905], [5.11, 4.733, 11.163], [2.45, 5.082, 11.46], [9.73, 3.691, 9.522], [7.295, 5.937, 10.271], [1.055, 6.288, 7.471], [3.808, 4.633, 12.142], [8.274, 6.351, 11.484], [1.317, 7.613, 8.361], [0.685, 1.341, 11.28], [0.813, 2.128, 5.63], [10.446, 10.405, 10.984], [2.126, 0.716, 7.522], [4.273, 10.534, 12.575], [4.645, 6.184, 16.102], [6.137, 9.443, 5.909], [7.914, 2.533, 11.116], [1.352, 7.337, 9.925], [4.623, 0.387, 11.068], [10.223, 2.518, 11.913], [4.179, 5.455, 13.472], [5.452, 5.758, 7.032], [6.74, 2.108, 10.069], [3.242, 7.932, 6.24], [4.287, 6.706, 6.425], [5.498, 9.636, 10.554], [4.372, 2.923, 6.434], [5.309, 5.519, 8.638], [2.517, 2.272, 13.481], [7.55, 6.653, 12.853], [10.048, 1.941, 17.678], [8.398, 5.988, 17.878], [3.125, 3.648, 21.34], [4.876, 5.062, 21.825], [4.712, 6.168, 18.064], [10.125, 3.368, 19.222], [4.875, 10.31, 21.839], [6.63, 6.174, 21.545], [6.607, 8.517, 19.254], [10.124, 3.645, 21.344], [1.375, 5.06, 21.825], [3.021, 8.674, 19.305], [4.884, 2.234, 19.491], [3.125, 0.922, 21.543], [10.121, 8.543, 19.281], [4.874, 8.936, 23.311], [1.356, 0.809, 17.915], [8.372, 3.687, 23.298], [4.806, 0.777, 18.072], [3.253, 1.997, 17.63], [10.126, 2.394, 22.927], [3.125, 8.896, 21.355], [4.872, 3.69, 23.296], [1.376, 10.308, 21.839], [3.166, 4.679, 17.773], [10.151, 4.623, 17.622], [1.386, 2.287, 19.36], [1.318, 5.983, 18.008], [3.449, 1.438, 14.538], [8.377, 5.06, 21.829], [1.375, 6.494, 23.356], [8.195, 10.005, 19.646], [4.876, 1.251, 23.356], [6.623, 3.65, 21.341], [6.623, 8.898, 21.356], [1.358, 4.754, 19.673], [1.533, 5.807, 15.996], [1.376, 1.25, 23.357], [1.378, 3.689, 23.296], [8.371, 2.229, 19.486], [3.126, 7.641, 22.935], [4.975, 4.783, 19.635], [8.381, 6.494, 23.359], [10.125, 0.917, 21.548], [6.628, 0.923, 21.545], [1.329, 7.489, 19.55], [10.163, 7.182, 17.675], [5.789, 3.938, 15.002], [1.422, 10.053, 19.694], [10.127, 6.172, 21.541], [10.124, 8.894, 21.354], [4.876, 6.495, 23.355], [6.655, 3.342, 19.274], [8.374, 10.308, 21.841], [6.626, 2.398, 22.926], [8.415, 5.75, 15.708], [3.131, 3.335, 19.254], [6.958, 4.42, 17.622], [3.101, 9.949, 17.702], [3.126, 2.399, 22.925], [4.889, 10.088, 19.67], [3.124, 6.174, 21.54], [6.593, 6.995, 17.859], [2.954, 7.303, 17.756], [8.488, 0.734, 18.074], [8.376, 1.249, 23.361], [10.127, 7.64, 22.935], [1.376, 8.936, 23.311], [6.627, 7.643, 22.936], [4.791, 7.592, 19.519], [8.371, 8.934, 23.312], [9.257, 2.854, 14.963], [3.418, 9.206, 14.61], [8.089, 0.291, 15.957], [10.529, 6.242, 13.617], [9.067, 7.674, 14.313], [6.338, 9.709, 17.477], [6.138, 6.111, 14.59], [7.386, 3.146, 15.943], [1.258, 0.482, 15.983], [10.519, 8.937, 14.976], [6.612, 1.816, 17.643], [10.406, 4.667, 15.084], [9.267, 4.993, 11.591], [1.678, 3.345, 14.351], [8.38, 7.49, 19.428], [0.853, 6.266, 11.625], [10.106, 9.939, 17.879], [8.421, 4.792, 19.66], [1.896, 8.645, 15.941], [3.52, 4.41, 15.44], [10.036, 0.638, 14.695]]}, "run_times": ["melt and quench of 2 cells with the learned potential PET-MAD, 64 runs (164 atoms): 2,868 to 4,470 s each on 4 vCPUs (AMD EPYC, Intel Xeon).", "r²SCAN relaxation in VASP, 128 runs (164 atoms): 917 to 5,126 s each on 16 vCPUs (AMD EPYC, Intel Xeon).", "HSE06 single point in VASP, 4 runs (164 atoms): 1,371 to 2,022 s each on 16 vCPUs (AMD EPYC, Intel Xeon)."]}